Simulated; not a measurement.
{"formula": "V3O5", "space_group": "P-1", "property": "a calculation that gave no result", "of": {"calculation": "a swap", "settings": {"elements": "electronegative"}}, "method": {"name": "a swap, for the crystal as relaxed in r²SCAN+U (U = 1 eV on V)", "program": "dft"}, "notes": ["Those differ slightly, which adds to the error of any difference between the runs, and can by itself fail a check.", "The remaining notes are on the crystal's structure and ground state.", "In our tests on oxides, the gap in r²SCAN with a U missed measured ones by 0.5 eV on average, and was about as often too wide as too narrow.", "r²SCAN+U can choose the wrong magnetic order, or give one to a crystal that really has none.", "With a U, an order of the d orbitals can distort a crystal far more than it really does."], "structure": {"cell": {"a": 5.086, "b": 5.62, "c": 6.948, "alpha": 108.93, "beta": 90.8, "gamma": 116.69}, "sites": [["V", "1a", 0, 0, 0], ["V", "1b", 0, 0, 0.5], ["V", "2i", 0.3618, 0.733, 0.2758], ["V", "2i", 0.3721, 0.738, 0.7769], ["O", "2i", 0.0502, 0.3957, 0.1647], ["O", "2i", 0.1926, 0.9921, 0.2485], ["O", "2i", 0.2673, 0.8333, 0.5516], ["O", "2i", 0.3471, 0.3728, 0.6613], ["O", "2i", 0.4168, 0.1532, 0.939]], "relaxed_in": "r²SCAN+U (U = 1 eV on V)", "starting_structure": "a calculated one from the Materials Project"}, "ground_state": {"method": "r²SCAN+U", "program": "dft", "energy_above_hull_meV_per_atom": 0, "magnetic_order": "ferromagnetic"}, "notes_on_the_results": {"notes": ["It was stopped before it finished.", "The remaining notes are on the crystal's structure and ground state.", "The crystal's relaxation began in space group C2/c with 16 atoms in the primitive cell, and didn't keep that symmetry.", "The gap depends on the magnetic order: on the k-points of the final runs in r²SCAN+U, an order with opposed spins at +9.7 meV per V has a gap about 0.3 eV wider than the given order's."]}, "run_times": {"this_calculation": ["The learned potential PET-OMat, relaxations of a supercell with an antisite pair, 2 runs (96 atoms): 3.3 min (24 defect positions) and 6.2 min (35 defect positions) on 16 vCPUs (AMD EPYC).", "r²SCAN+U single point, 26 runs (spin-polarised): from 18 s (32 atoms, 36 k-points) to 7.0 min (96 atoms, 48 k-points) on 16 vCPUs, summing to 94 min.", "r²SCAN+U relaxation in a fixed cell, unconverged, 6 runs (96 atoms, 12 k-points, spin-polarised): from 38 min to 49 min (both of those: 60 steps) on 16 vCPUs (AMD EPYC), summing to 4.2 h.", "r²SCAN+U relaxation in a fixed cell, 23 runs (96 atoms, 12 k-points, spin-polarised): from 4.5 min (7 steps) to 33 min (49 steps) on 16 vCPUs, summing to 5.1 h.", "r²SCAN+U relaxation in a fixed cell, 7 runs (96 atoms, 12 k-points, spin-polarised): from 92 min (28 steps) to 4.5 h (52 steps) on 16 vCPUs, summing to 19 h.", "r²SCAN+U relaxation in a fixed cell, with its SCF unconverged, 15 runs (96 atoms, 12 k-points, spin-polarised): from 20 min to 3.9 h (31 steps) on 16 vCPUs, summing to 16 h.", "r²SCAN+U relaxation in a fixed cell, unfinished, 8 runs (96 atoms, 12 k-points, spin-polarised): 5.0 h each on 32 vCPUs (AMD EPYC), summing to 40 h.", "r²SCAN+U relaxation in a fixed cell, unfinished (96 atoms, 12 k-points, spin-polarised): 5.0 h on 16 vCPUs (AMD EPYC).", "r²SCAN+U single point, 2 runs (96 atoms, 12 k-points, spin-polarised): 9.3 to 12 min each on 16 vCPUs (AMD EPYC).", "Together these used 2108 vCPU-hours."]}}